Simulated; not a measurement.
{"formula": "BaSrAuO3", "space_group": "C2/m", "property": "effective masses", "method": {"name": "r²SCAN without spin–orbit coupling or phonons, as the bare bands' conductivity masses, averaged over each edge's carriers at 300 K", "program": "The DFT code and BoltzTraP2 26.3.1", "known_error": "Our tests don't cover masses that fail their checks, or that are from a gap under 0.1 eV."}, "notes": ["Carrier masses, by BoltzTraP2 on the DFT code's bands in r²SCAN without spin–orbit coupling, whose gap is 0.06 eV. They are averaged over the carriers in all of a band edge's valleys at 300 K, with one relaxation time. The figures in these notes are only a guide, and aren't given as values.", "The remaining notes are on the crystal's structure and ground state.", "r²SCAN can choose the wrong magnetic order, or give one to a crystal that really has none."], "caution": "Some of these results are doubtful; see the notes after them.", "values": {"electron_mass_mₑ": null, "hole_mass_mₑ": null}, "structure": {"cell": {"a": 13.445, "b": 4.377, "c": 7.283, "beta": 105.53}, "sites": [["Ba", "4i", 0.1453, 0, 0.0747], ["Sr", "4i", 0.1467, 0, 0.5709], ["Au", "4i", 0.4982, 0, 0.7342], ["O", "4i", 0.0005, 0, 0.2682], ["O", "4i", 0.3375, 0, 0.6582], ["O", "4i", 0.3421, 0, 0.1844]], "relaxed_in": "r²SCAN", "starting_structure": "a calculated one from the Alexandria database"}, "ground_state": {"method": "r²SCAN", "program": "dft", "energy_above_hull_meV_per_atom": 78, "magnetic_order": "antiferromagnetic", "kind_of_order_is_decided_in_this_method": false}, "notes_on_the_results": {"notes": ["Electrons: 0.027 mₑ along b, 6.82 at 14° from [101] and 16.9 at 20° from [10−1], with a harmonic mean of 0.082. Their density-of-states mass, with all bands and valleys, is 1.73 mₑ. At the edge's own wavevector, the next band of its spin lies 0.14 eV higher. Among the states within 0.1 eV of the edge, that vertical distance falls to zero.", "Holes: 0.028 mₑ along b, 10.5 at 13° from the normal to the ab plane and 23.0 at 13° from a, with a harmonic mean of 0.083. Their density-of-states mass, with all bands and valleys, is 1.93 mₑ. At the edge's own wavevector, the next band of its spin lies 0.14 eV lower. Among the states within 0.1 eV of the edge, that vertical distance falls to zero.", "The magnetic cell is twice as large as the crystal's primitive cell. That folds the bands, so the next band can be the same one, brought from another wavevector.", "The interpolation failed our checks on a uniform k-mesh of 140 points, so these masses are from one of 1,056, with any finer points near the band edges.", "With a gap under 0.1 eV the masses are unsure, since a slight error in the levels could close it, or change a light mass greatly.", "A check of the slopes at some points suggests that the interpolation makes the electrons about 8% too heavy.", "A check of the slopes at some points suggests that the interpolation makes the holes about 8% too heavy.", "The remaining notes are on the crystal's structure and ground state.", "The magnetic order is undecided, since the lowest states are too close to rank with confidence.", "In r²SCAN, a gap as narrow as this crystal's is often half the real one, or less."]}, "run_times": {"this_property": ["r²SCAN single point with band energies, 30 runs (24 atoms, 256 k-points, spin-polarised): from 86 s (bands at 1 k-point) to 6.1 min (bands at 366 k-points) on 16 vCPUs, summing to 89 min.", "BoltzTraP2, band interpolation and Boltzmann transport (24 atoms, 8 bands, 590 irreducible k-points): 9 s on 4 vCPUs (AMD EPYC).", "BoltzTraP2, band interpolation and Boltzmann transport, 2 runs (24 atoms, 8 bands): 23 s (1,711 irreducible k-points) and 2.5 min (4,859 irreducible k-points) on 32 vCPUs (Intel Xeon).", "Together these used 25 vCPU-hours."]}}